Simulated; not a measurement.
{"formula": "MgZr2Pt9", "space_group": "P4/mmm", "property": "optical response and colour of a metal", "method": {"name": "r²SCAN", "program": "dft", "known_error": "In our tests on 21 metals, its reflectance near 633 nm missed the measured one by 4 percentage points in the median, but by 19 to 28 in copper, TiN and AuAl₂, and in an earlier test by 38 in VN."}, "notes": ["The spectrum is that of independent particles, without local fields or spin–orbit coupling. The free electrons' damping isn't calculated, but taken as 0.1 eV. The transitions between bands are smeared by 0.1 eV, and their lifetimes, which would smooth peaks and dips, are left out.", "A reflectance is a flat surface's at normal incidence, and the colour is that of its mirror reflection in daylight. They and ε are means over polarisations. The film is free-standing and has that mean ε, and the sunlight is AM1.5G. The sphere is far smaller than the wavelength, and a value for a range is a mean over photon energy.", "The lowest plasmon is taken as the first energy at which ε₁ rises through zero with an ε₂ under 2, or under 5 if that zero is sharp. The strongest peak of energy loss can lie far higher. Over 8 eV ε₁ often grazes zero, so the plasmon can be many eV wide, and another zero could have counted. Its energy hasn't been tested against measurement."], "structure": {"cell": {"a": 3.997, "c": 11.932}, "sites": [["Mg", "1a", 0, 0, 0], ["Zr", "2g", 0, 0, 0.327], ["Pt", "1c", 0.5, 0.5, 0], ["Pt", "2e", 0, 0.5, 0.5], ["Pt", "2h", 0.5, 0.5, 0.3322], ["Pt", "4i", 0, 0.5, 0.1639]], "relaxed_in": "r²SCAN", "starting_structure": "a calculated one from the Alexandria database"}, "values": {"unscreened_plasma_energy_of_free_electrons_eV": 3.75, "least_unscreened_plasma_energy_over_polarisations_eV": 3.58, "polarisation_of_plasmon_and_onset": "none, as they are those of the mean ε", "lowest_plasmon_eV": 23.9, "interband_onset_eV": null, "reflectance_percent": {"450 nm": 63, "550 nm": 59, "633 nm": 60, "650 nm": 60}, "permittivity_at_633_nm": {"ε1": 15, "ε2": 39}, "interband_ε2": {"0.5 eV": 29, "0.75 eV": 20, "1 eV": 19, "1.25 eV": 22, "1.5 eV": 25, "2 eV": 39, "3 eV": 23, "5 eV": 8.7}, "colour_CIELAB": {"L*": 82, "a*": 1, "b*": -3, "C*": 3}, "sunlight_absorbed_by_an_opaque_piece_percent": 43, "daylight_through_a_10_nm_film_percent": 11, "width_of_hyperbolic_range_eV": 0.0, "absorption_of_a_small_sphere_in_water_um2_per_um3": {"400 to 700 nm": 7.8, "700 to 1350 nm": 2.8}, "mean_interband_ε2_from_800_to_2500_nm": 22}, "ground_state": {"method": "r²SCAN", "program": "dft", "energy_above_hull_meV_per_atom": 0, "magnetic_order": "none"}, "notes_on_the_results": {"notes": ["The free electrons' plasma energy is 3.75 eV (3.8 across c and 3.6 along c). The mean ε₁ first rises through zero at 0.72 eV, but with an ε₂ of 25 that is too damped to count as a plasmon. The lowest zero that is sharp, or has little loss, is the plasmon at 23.90 eV.", "Up to 8 eV, the mean ε₂ of the transitions between bands has a local peak of 39 at 2.0 eV. It is already over 1 at 0.3 eV, the lowest energy that is looked at, so no onset is given. A clear window, in which it stays under 1 just above the plasmon, is looked for only where the plasmon lies under 5 eV.", "The absorption of a small sphere of it in water has no strong, clear peak between 0.5 and 5 eV, but rises to 58 μm² per μm³ by 5 eV. The sphere's plasmon needs ε₁ near −3.5 and a small ε₂.", "From 3.58 eV to 3.94 eV, ε₁ is negative for one polarisation and positive for another, and that is the widest of several such stretches. But to count as hyperbolic it has to be larger in size than ε₂ in both, and no such range is 0.05 eV wide. Within that stretch it comes nearest at 3.72 eV, where ε is −2.1 + 16i across c and 1.8 + 15i along c."]}, "run_times": {"this_property": ["r²SCAN single point with independent-particle optics (12 atoms, 324 k-points, 162-point k-mesh for the optics, 212 bands, k·p interpolation between the k-points): 2.7 min on 4 vCPUs (AMD EPYC)."]}}